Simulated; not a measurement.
{"formula": "CaNiAs", "space_group": "P-6m2", "property": "surface energy and work function", "of": {"face": "(1 0 -1 0)", "terminations": ["Ni, with As at 1.15 Å beneath it as cut", "Ca, with As at 1.15 Å beneath it as cut"]}, "method": {"name": "r²SCAN on a slab", "program": "dft", "known_error": "In our r²SCAN tests, work functions were 0.2 eV too low on average and up to 0.7 (37 faces of 16 crystals), and five elements' mean surface energies within 21% of measurement; compounds' are untested."}, "notes": ["The slab has no spin, so any moment that Ni would take up at the face is left out.", "The surface stress is rough: in our test on one face of a metal, it went from 0.8 to 1.9 N/m with the mesh and the thickness.", "The cut breaks 23.8 Ca–Ni (3.12 Å), 11.9 Ca–As (3.12 Å) and 5.9 Ni–As (2.30 Å) bonds per nm², for the two new faces together.", "The slab's two sides differ, so its energy and stress are their means, and any pair of numbers is in the order of the terminations.", "The slab is bare and stoichiometric. A learned potential (PET-OMat) chose its cut and starting positions, from which r²SCAN relaxed it, with its middle held. A reconstruction may have been missed, and no other thickness was tried."], "structure": {"cell": {"a": 3.98, "c": 4.223}, "sites": [["Ca", "1a", 0, 0, 0], ["Ni", "1d", "1/3", "2/3", 0.5], ["As", "1f", "2/3", "1/3", 0.5]], "relaxed_in": "r²SCAN", "starting_structure": "a calculated one from the Alexandria database", "slab": {"atoms": 30, "thickness_A": 17.2, "surface_cell": {"a": 3.98, "b": 8.45, "gamma": 90.0}}}, "values": {"mean_surface_energy_J_per_m2": 1.23, "work_function_eV": [4.42, 2.26], "mean_tensile_surface_stress_averaged_over_directions_N_per_m": 0.8, "outer_atoms_move_out_from_slab_middle_A": [{"Ni": -0.2}, {"Ca": -0.34}]}, "ground_state": {"method": "r²SCAN", "program": "dft", "energy_above_hull_meV_per_atom": 0, "magnetic_order": "none"}, "notes_on_the_results": {"notes": ["Relaxing forms new Ni–Ni bonds of 2.45 Å, and doubles the face's cell."]}, "run_times": {"this_property": ["The learned potential PET-OMat, first guess at the structure, which DFT may not use (3 atoms): 9 s on 4 vCPUs (AMD EPYC).", "The learned potential PET-OMat, screening and relaxations of candidate slabs, 3 runs (at most 112 atoms): from 21 s (1 face) to 98 s (12 faces) on 16 vCPUs, summing to 2.6 min.", "r²SCAN relaxation in a fixed cell, 4 runs (cell with vacuum, 4 steps): from 12 s (12 atoms, 100 k-points) to 84 s (30 atoms, 50 k-points) on 16 vCPUs, summing to 3.3 min.", "r²SCAN single point, 4 runs: from 20 s (6 atoms, 1,792 k-points) to 70 s (30 atoms, 98 k-points, cell with vacuum) on 16 vCPUs (AMD EPYC), summing to 3.2 min.", "r²SCAN single point, 4 runs: from 12 s (3 atoms, 3,136 k-points) to 1.8 min (3 atoms, 4,900 k-points) on 4 vCPUs (Intel Xeon), summing to 3.8 min.", "Together these used 2.7 vCPU-hours.", "These runs were for 4 cuts of its faces together."]}}